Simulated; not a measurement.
{"formula": "Ce2Co15Ga2", "space_group": "R-3m", "property": "magnetocrystalline anisotropy and orbital moments", "method": {"name": "r²SCAN with spin–orbit coupling, in the projected form, by second variation, summed by tetrahedra, without the spins' canting", "program": "dft", "known_error": "On 20 ferromagnetic metals in our tests, given their measured structures and orders, it had the measured easy direction for 16 and the anisotropy constant within a factor of two for 10, but another order can reverse its sign. r²SCAN has no unique form for spins that can tilt. On 60 random magnets with small cells, in the DFT code but with smearing, older PAW data and coarser k-meshes, the spin–orbit part in its multicollinear form, which we trust less, differed from the projected form's by a median of 21%, and had the other sign for 6."}, "notes": ["The anisotropy field is 2K/M, the magnetic hardness is √(K/μ₀M²), and the bound on the energy product is for a coercivity as large as that field.", "The anisotropy is for 0 K, and includes the dipolar energy. We haven't tested the orbital moments against measurements.", "The remaining notes are on the crystal's structure and ground state.", "r²SCAN leaves the 4f electron of trivalent Ce at the Fermi level, which can make an insulator a metal. A partly filled 4f shell has several states in r²SCAN, and a calculation can end in one that is up to 0.1 eV per atom above the lowest. r²SCAN puts the magnetic metals Cr, Fe and Co too low in energy beside many of their compounds, so one that has been made can seem unstable, most of all where that element is among its competing phases.", "r²SCAN can give a metal moments that are too large, or that the real one lacks, and can choose the wrong order."], "values": {"anisotropy_constant_MJ_per_m3": 0.4, "anisotropy_energy_meV_per_magnetic_atom": 0.036, "easy_axis": "c", "direction_is_clear_of_the_k_point_error": true, "anisotropy_field_T": 0.96, "magnetic_hardness_parameter": 0.68, "bound_on_the_energy_product_kJ_per_m3": 218, "spin_magnetisation_T": 1.05, "orbital_moments_μB": {"spins along c": {"Ce": -0.277, "Co1": 0.074, "Co2": 0.099, "Co3": 0.098}, "spins along a": {"Ce": -0.275, "Co1": 0.081, "Co2": 0.082, "Co3": 0.093}}}, "structure": {"cell": {"a": 8.357, "c": 12.283}, "sites": [["Ce", "6c", 0, 0, 0.3545], ["Co", "9d", 0.5, 0, 0.5], ["Co", "18f", 0.2847, 0, 0], ["Co", "18h", 0.1681, 0.8319, 0.1845], ["Ga", "6c", 0, 0, 0.1057]], "relaxed_in": "r²SCAN", "starting_structure": "a calculated one from the Materials Project"}, "ground_state": {"method": "r²SCAN", "program": "dft", "energy_above_hull_meV_per_atom": 94, "magnetic_order": "ferrimagnetic"}, "notes_on_the_results": {"notes": ["In the calculated order, spins are parallel out to 2.59 Å, and opposed in all of the Ce–Co3 pairs at 2.86 Å and in all of the Ce–Co2 pairs at 3.02 Å. An element's sites are numbered as they come in the structure. The real crystal's pattern can be another.", "Spin–orbit coupling is added to the collinear state by second variation. In r²SCAN the spin moments within atomic spheres are Ce −0.82, Co1 1.80, Co2 1.85, Co3 1.73, Ga −0.04 μB. The magnetic atoms are taken to be those of Ce, Co1, Co2 and Co3.", "The easy axis is c. Spins at right angles to it, along a, cost 0.0363 meV per magnetic atom more, so K = 0.400 MJ/m³, to within about 0.177 from the k-points and how they are summed.", "In meV per magnetic atom, the energy along a less that along c is made of +0.058 from spin–orbit coupling in second variation with smearing, −0.032 from removing the smearing and +0.011 from the dipolar fields between the atoms (without a sample's shape). Half the change in each element's spin–orbit energy is Ce +0.013, Co +0.050, Ga −0.003. That splits what two elements cause together equally between them, and would add up to the first part if second order were exact. The shares leave out what removing the smearing adds, so they are at best a rough guide to which element causes the anisotropy.", "Orbital moments are means over a site's atoms, projected on orthogonalised (Löwdin) atomic orbitals, in second variation, and positive where parallel to the atom's spin.", "The dipolar part is summed over the spin density of the run without spin–orbit coupling. It leaves out each atom's field on itself, taking an atom to be all the points that lie nearest to it.", "In its projected form, r²SCAN sees the spin density only along the direction that is being tested, so a tilt of the spins away from that direction has no exchange field. Symmetry lets the spins cant when they lie along some of these directions. The projected form leaves out the energy of that canting, which can exceed the whole anisotropy, and reverse its sign.", "The finest k-mesh has 4,725 points. The directions' energies are summed on it by tetrahedra, which have no smearing but converge more slowly with the k-mesh. The density, the spin and orbital moments and the elements' shares have a Gaussian smearing of 0.1 eV. The PAW data and the cutoff, of 561 eV, are the defaults of the DFT code."]}, "run_times": {"this_property": ["r²SCAN single point (19 atoms, 175 k-points, spin-polarised): 28 s on 8 vCPUs (Intel Xeon).", "NumPy and SciPy, dipolar sum over the spin density: 8 s on 8 vCPUs (Intel Xeon).", "r²SCAN single point with force-theorem magnetic anisotropy, continued from the converged state, 2 runs (19 atoms, 175 k-points, spin-polarised): 5.5 min (1,400-point k-mesh for the non-self-consistent bands) and 14 min (4,725-point k-mesh for the non-self-consistent bands) on 8 vCPUs (Intel Xeon).", "Together these used 2.7 vCPU-hours."]}}